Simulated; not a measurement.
{"step": "NH2NH* → NH2* + NH*", "face": "TiN(100)", "about": "Part of a network of reactions for the thermal atomic layer deposition of TiN on itself. The slab was cut from the crystal at rev-vdW-DF2's lattice (a = 4.230 Å), and is 6.4 Å thick, with its lowest 50% of atoms held and N and Ti outermost. In rev-vdW-DF2 it had the lowest surface energy of 6 endings with the film's own formula, of 6 low-index faces that aren't polar, each in its smallest cell. In rev-vdW-DF2's tests of this slab with Cl, CO and an adatom, a finer k-mesh than the energies' moved an energy of adsorption by up to 0.03 eV (1.4%), a wider cell (where the site was the same) by 0.010 eV (0.5%), and more held layers by 0.12 eV (6.2%), where the percentages are of those energies' mean size. Its low work function can bring the program's warning of density in the vacuum, but 7.5 Å more vacuum moved the energies of NH₃, NH₂ and Br by under 0.001 eV (0.1% of their binding). Vibrations are taken on a rigid slab, so by the reduced mass the stretch of a bond to one of its N, other than H's, can be a quarter or more too low.", "method": "Plane-wave PAW DFT in our DFT code. rev-vdW-DF2 made the structures and vibrations, from starts that learned potentials proposed, and r²SCAN+rVV10, optB88-vdW and RPBE are single points on those structures. optB88-vdW is close kin to rev-vdW-DF2, so their agreement shows little, and RPBE has no dispersion, so it binds large fragments too weakly. A star marks what is adsorbed. Each fragment is alone in its cell on a clean face, where a film that grows is crowded and rough. Energies are electronic, with no zero-point energy unless they say so. The slab is Ti48N48, with its lowest 48 atoms held, in a cell of 1.07 nm² by 22.5 Å, with a dipole correction. Its k-mesh is 2×2 shifted for structures and 3×3 for energies, which are extrapolated from a Gaussian smearing of 0.2 eV. Each energy had a search for lower electronic states. rev-vdW-DF2's also tested for a magnet, and the other methods have spin only where it found one. Wavenumbers are with the slab held still, so by the reduced mass the stretch of a bond to one of its atoms is too low, by up to about half where that atom is much the lighter. Reactants and products are each at their lowest found, and apart, from runs that aren't among those timed here. Atoms count as bonded within 1.22 times the sum of their covalent radii plus 0.1 Å, and hollows of different stacking aren't told apart.", "search": "The learned potential PET-MAD began 18 scans and 40 guesses with the bonds half made, and refined the lowest, which it also tried at 24 other places. Another learned potential climbed from 32 copies of the lowest tops. DFT tried 1 of the lowest paths, and a lower one may exist. Moves between sites and conformers are taken to be faster than the step. One calculator jumped between all these structures, which is the likely cause of any warning on its trajectory's energy.", "known_errors": ["Against 15 barriers of small molecules on Ru, Rh, Ir and NiAl, derived from measurements (three are those of functionals that match molecular beams, one of them RPBE), the mean absolute error was 0.41 eV (46% of the mean size) in rev-vdW-DF2, 0.50 (55%) in r²SCAN+rVV10, 0.35 (39%) in optB88-vdW and 0.16 (18%) in RPBE. On average rev-vdW-DF2 put the 7 from the gas 0.56 eV (77%) too low, the 5 splittings on the surface 0.29 eV (31%) too low and the 3 recombinations 0.28 eV (22%) too high. In rev-vdW-DF2, 29 differences between them of over 0.2 eV (0.87 on average) were 58% off, and 86% had the right sign. So rev-vdW-DF2 missed our pass mark (0.2 eV and 25%, with differences under 50% off and 85% right in sign). RPBE met it. Trends between faces are barely tested. No measured case had a halogen, a precursor or a large ligand, or was on Mo or a silicide.", "A random 162 steps were searched again on PET-MAD alone, about three times as hard and from another seed. In rev-vdW-DF2 its top was over 0.1 eV lower (about 14% of a typical barrier) in 24, and that much higher in 11. Only 10 of the lower ones were converged saddles that lead to the products, and those were at most 0.5 eV lower.", "As a test of the program alone, VASP made r²SCAN+rVV10 single points on the same structures for 1099 steps of smaller fragments without spin. Its barriers differed from our DFT code's by a mean 0.004 eV (0.6% of their mean size), and by at most 0.03."], "outcome": "The top is a saddle that was converged on DFT's forces, with a negative curvature along its mode. DFT relaxations from its two sides gave the structures before and after it. Those could stop at 0.05 eV/Å, so either may be a shelf and no true minimum.", "top_above_the_reactants_eV": {"rev-vdW-DF2": 0.89, "r²SCAN+rVV10": 0.86, "optB88-vdW": 0.81, "RPBE": 0.84, "range": "0.08 eV, 9% of their mean size (0.08 eV without RPBE)"}, "reaction_energy_eV": {"rev-vdW-DF2": -0.65, "r²SCAN+rVV10": -0.89, "optB88-vdW": -0.81, "RPBE": -0.97, "range": "0.32 eV, 39% of their mean size (0.24 eV without RPBE)", "signs": "agree"}, "rates": {"about": "By transition-state theory, at kT/h over the highest in free energy of the top and the two sides, with no tunnelling, diffusion or count of equivalent paths. Where two fragments meet, a constant is per site, and is to be multiplied by both coverages. The adsorbate's atoms vibrate harmonically on a rigid slab, with imaginary modes and those under 50 cm⁻¹ raised to that, which understates the entropy of what is loosely bound.", "°C": [200, 300, 400], "forward": {"rev-vdW-DF2_zero_point_change_to_the_top_eV": -0.12, "rev-vdW-DF2_prefactor_over_the_top_at_300_°C_per_s": "1.6e+13", "log10_rate_constant_per_s": {"rev-vdW-DF2": [4.9, 6.4, 7.5], "r²SCAN+rVV10": [5.2, 6.7, 7.8], "optB88-vdW": [5.8, 7.2, 8.2], "RPBE": [5.4, 6.9, 7.9], "range": [0.9, 0.8, 0.7], "range_without_RPBE": [0.9, 0.8, 0.7]}}, "backward": {"rev-vdW-DF2_zero_point_change_to_the_top_eV": 0.02, "rev-vdW-DF2_prefactor_over_the_top_at_300_°C_per_s": "2.6e+12", "log10_rate_constant_per_s": {"rev-vdW-DF2": [-4.1, -1.2, 0.8], "r²SCAN+rVV10": [-6.4, -3.1, -0.8], "optB88-vdW": [-5.0, -1.9, 0.2], "RPBE": [-7.0, -3.6, -1.2], "range": [2.9, 2.4, 2.0], "range_without_RPBE": [2.3, 1.9, 1.6]}}}, "in_rev-vdW-DF2": {"apart": {"NH2NH*": "N to 1 Ti (×2)", "NH2*": "N to 1 Ti", "NH*": "N to 1 Ti"}, "along_the_path": {"before": {"eV_against_the_top_on_the_structures_mesh": -0.91, "parting_N1–N3_Å": 1.44, "bonded": "N to 1 Ti (×2)"}, "top": {"eV_against_the_top_on_the_structures_mesh": 0.0, "parting_N1–N3_Å": 1.97, "bonded": "N to 1 Ti (×2)"}, "after": {"eV_against_the_top_on_the_structures_mesh": -1.27, "parting_N1–N3_Å": 3.3, "bonded": "N to 1 Ti (×2)"}}, "at_the_top": {"bonds_to_the_slab_Å": {"N1–Ti(s)": [1.86], "N3–Ti(s)": [2.15]}, "own_bonds_Å": {"N1–H2": 1.02, "N3–H4": 1.02, "N3–H5": 1.02}, "bader_charge_e": -0.83, "bader_charges_e": {"N1": -0.95, "H2": 0.34, "N3": -0.9, "H4": 0.34, "H5": 0.34}, "work_function_eV": {"clean": 3.17, "with_it": 3.07}, "d_band_centre_of_the_bonded_atoms_when_clean_eV": 0.79, "moment_of_the_cell_μB": 0.42, "largest_move_of_a_slab_atom_Å": 0.38, "wavenumbers_cm-1": "543i 125 157 184 217 357 464 556 696 745 837 1475 3343 3451 3453", "structure_Å": "N1 0.00 0.00 2.04; H2 -0.13 0.08 3.05; N3 1.64 -1.09 2.08; H4 2.21 -0.48 2.67; H5 1.29 -1.86 2.67; Ti(s) -0.34 0.23 0.23; Ti(s) 2.13 -1.42 0.01"}}, "run_times": ["a search for a fragment's poses with the learned potential PET-MAD (101 atoms): 117 s on 16 vCPUs (AMD EPYC).", "a search for a step's saddles with the learned potential PET-MAD (101 atoms): 713 s on 16 vCPUs (Intel Xeon).", "rev-vdW-DF2 search for a saddle and its ends in our DFT code, with the learned potential PET-MAD choosing the steps (101 atoms): 278 s on 16 vCPUs (AMD EPYC).", "rev-vdW-DF2 relaxation of a slab in our DFT code (96 atoms): 72 s on 16 vCPUs (Intel Xeon).", "rev-vdW-DF2 single point on a slab in our DFT code, with a search for lower electronic states, 3 runs (96 to 101 atoms): 50 to 527 s each on 16 vCPUs (AMD EPYC, Intel Xeon).", "r²SCAN+rVV10 single point on a slab in our DFT code, with a search for lower electronic states (96 atoms): 131 s on 16 vCPUs (AMD EPYC).", "optB88-vdW single point on a slab in our DFT code, with a search for lower electronic states (96 atoms): 105 s on 16 vCPUs (Intel Xeon).", "RPBE single point on a slab in our DFT code, with a search for lower electronic states (96 atoms): 47 s on 16 vCPUs (Intel Xeon).", "searches for saddles and their ends with a learned potential, and not DFT (101 atoms): 23 s on one shared H100.", "r²SCAN+rVV10 single point on a slab in our DFT code, with a search for lower electronic states (101 atoms): 234 s on 32 vCPUs (AMD EPYC).", "optB88-vdW single point on a slab in our DFT code, with a search for lower electronic states (101 atoms): 275 s on 32 vCPUs (AMD EPYC).", "RPBE single point on a slab in our DFT code, with a search for lower electronic states (101 atoms): 508 s on 32 vCPUs (Intel Xeon).", "rev-vdW-DF2 force constants of an adsorbate by finite differences in our DFT code (101 atoms): 819 s on 16 vCPUs (Intel Xeon)."]}